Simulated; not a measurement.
{"formula": "In2AsP", "space_group": "P-4m2", "property": "point defect", "of": {"defect": "O on P's site"}, "method": {"name": "HSE06 supercell at one k-point, with the atoms held where r²SCAN+rVV10 left them after a search in PBEsol, and corrected for its size", "program": "VASP 6.6.1, with our DFT code for the band gap and the permittivities, and pydefect 0.10.1 for the correction", "known_error": "Twenty donors' levels were 0.13 eV from measured ones on average, but the eight deeper than 0.1 eV were 0.3 off and the worst 1.2."}, "notes": ["Charges from +1 to −3 were calculated, in a supercell of 48 atoms whose images lie 11.2 Å apart. There, at one mean-value k-point, away from Γ, VASP relaxed 18 defect structures with PBEsol, and then, with r²SCAN+rVV10, the best at each charge that the defect held. A relaxation stops, often at its first step in the second functional, once it is predicted to gain under 4 meV more in the first or 8 meV in the second, and that gain is counted. One that runs out of steps may have up to 50 meV left. The size correction (after Kumagai and Oba) uses a static permittivity of 13.9 to 14.0 by axis.", "Only the nearest neighbours are listed, so longer bonds may be left out.", "A shallow level's depth isn't the hybrid's own, since the model takes its mass and permittivity from the study in r²SCAN."], "caution": "Some of these results are doubtful; see the notes after them.", "structure": {"cell": {"a": 4.231, "c": 5.98}, "sites": [["In", "2g", 0, 0.5, 0.2578], ["As", "1a", 0, 0, 0], ["P", "1c", 0.5, 0.5, 0.5]], "relaxed_in": "r²SCAN+rVV10", "starting_structure": "a calculated one from the Materials Project"}, "values": {"host_band_gap_eV": 0.88, "stable_charges": [1, 0], "transition_levels": [{"charges": "+1/0", "above_valence_band_eV": 0.88, "below_conduction_band_eV": 0.0, "kind": "shallow donor"}]}, "ground_state": {"method": "r²SCAN+rVV10", "program": "our DFT code", "energy_above_hull_meV_per_atom": 5, "magnetic_order": "none"}, "notes_on_the_results": {"notes": ["VASP then ran HSE06 on three of the defect's structures and on the perfect cell, with the atoms held. Those are the states that were stable in r²SCAN or might become so, and the hybrid hasn't tested any other charge. The valence-band top is the perfect cell's highest level, moved by r²SCAN's step from its k-point to the true top, and the gap of 0.9 eV is HSE06's by our DFT code.", "As the Fermi level rises through the gap, the defect's charge goes from +1 to 0. (+1/0) is shallow: no deeper state of its electron was found, and a hydrogen-like model with a calculated band mass of 0.069 free-electron masses binds it by under 0.01 eV. No negative state was found to be stable in the gap (though the crossing (+1/−1) lies only 0.17 eV inside the conduction band).", "Counting from the valence-band top, the study from r²SCAN+rVV10's energies, in the same gap, has (+1/0) at 0.80 eV.", "At a charge of +1, it has 4 In at 2.31 to 2.36 Å, where P had 4 In at 2.56 Å.", "Another form of this crystal is 3 meV per atom lower, so this one may be unstable to a distortion that this supercell can't hold.", "The remaining notes are on the crystal's structure and ground state.", "At its size, the gap in r²SCAN+rVV10 is typically 20 to 40% too narrow, by our tests, and can be under half the real one."]}, "run_times": {"this_property": ["Our DFT code, r²SCAN single point, 2 runs (4 atoms): 4 s (96 k-points) and 6 s (392 k-points) on 4 vCPUs (AMD EPYC).", "Our DFT code, r²SCAN single point with band energies, 3 runs (4 atoms): from 6 s (216 k-points, bands at 3 k-points) to 10 s (216 k-points, bands at 123 k-points) on 4 vCPUs (AMD EPYC), summing to 22 s.", "Our DFT code, HSE06 single point (4 atoms, 245 k-points): 21 s on 16 vCPUs (AMD EPYC).", "Our DFT code, r²SCAN DFPT Γ-point phonons, permittivity and Born charges with their ground state (4 atoms, 392 k-points, further k-points of its own for the field's response): 32 s on 16 vCPUs (AMD EPYC).", "pydefect, finite-size charge corrections, 22 runs: 2 s each on 4 vCPUs (AMD EPYC), summing to 44 s.", "Its runs, timed or not, include those on the perfect crystal, and the semilocal search for the defect's structures."]}}